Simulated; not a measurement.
{"formula": "Ca4LaO(BO3)3", "space_group": "Cm", "property": "relaxed structure and ground state", "method": {"name": "r²SCAN", "program": "dft", "in_general": "The crystal is relaxed with density functional theory in a plane-wave PAW code, using r²SCAN, a meta-GGA functional, with spin. DFT starts from a learned potential's guess (PET-MAD or PET-OMat) where that lies near the starting structure, and from the starting structure too where the guess goes far. A few collinear magnetic orders are tried wherever a moment survives, and the relaxation keeps the starting symmetry unless such an order lowers it. All this is at 0 K, for perfectly ordered crystals, without zero-point energy, spin–orbit coupling, a Hubbard U or long-range dispersion forces."}, "structure": {"cell": {"a": 8.147, "b": 16.047, "c": 3.628, "beta": 101.4}, "sites": [["Ca", "4b", 0, 0.1144, 0], ["Ca", "4b", 0.1287, 0.3186, 0.3381], ["La", "2a", 0.3532, 0, 0.6652], ["B", "2a", 0.7412, 0, 0.3764], ["B", "4b", 0.3128, 0.1958, 0.7578], ["O", "2a", 0.1734, 0, 0.0818], ["O", "2a", 0.5683, 0, 0.279], ["O", "4b", 0.1601, 0.1687, 0.5588], ["O", "4b", 0.322, 0.2707, 0.9453], ["O", "4b", 0.326, 0.4252, 0.4247], ["O", "4b", 0.4554, 0.1485, 0.7631]], "relaxed_in": "r²SCAN", "starting_structure": "a measured one from the Crystallography Open Database", "before_relaxation": {"space_group": "Cm", "cell": {"a": 8.183, "b": 16.11, "c": 3.623, "beta": 101.36}, "sites": [["Ca", "4b", 0, 0.1138, 0], ["Ca", "4b", 0.124, 0.32, 0.3307], ["La", "2a", 0.3505, 0, 0.6651], ["B", "2a", 0.7419, 0, 0.3761], ["B", "4b", 0.3127, 0.1954, 0.7531], ["O", "2a", 0.1752, 0, 0.0811], ["O", "2a", 0.5707, 0, 0.2791], ["O", "4b", 0.1591, 0.1699, 0.5582], ["O", "4b", 0.3238, 0.2703, 0.9421], ["O", "4b", 0.3274, 0.4256, 0.4252], ["O", "4b", 0.454, 0.1478, 0.7587]]}}, "values": {"volume_Å3_per_atom": 12.92, "density_g_per_cm3": 3.51, "formation_energy_eV_per_atom": -3.215, "cohesive_energy_eV_per_atom": 6.51, "band_gap_eV": 4.95, "least_direct_gap_eV": 4.95, "magnetic_order": "none"}, "measured": ["Measured at an unlisted temperature: a = 8.183 Å, b = 16.110 Å, c = 3.623 Å and β = 101.36° (Zhurnal Neorganicheskoi Khimii 48, 5, 2003; COD 1510887). The relaxed volume is 0.7% smaller. In the measured cell, the relaxed fractional coordinates put every atom within 0.05 Å of its measured place."], "notes_on_the_results": {"notes": ["Relaxed Ca₄LaO(BO₃)₃: space group Cm, 18 atoms in the primitive cell, 12.92 Å³ per atom, 3.51 g/cm³", "Neighbours: Ca1 has 6 O at 2.30 to 2.42 Å [CaO₆ octahedron, angles 80 to 100°]. Ca2 has 8 O (6 at 2.33 to 2.56 and 2 at 2.95 to 2.99 Å). La has 6 O at 2.30 to 2.55 Å [LaO₆ octahedron, uneven bonds, angles 74 to 105°; 2 more O at 3.12 Å]. B1 and B2 have 3 O at 1.37 to 1.39 Å. O1 has 2 Ca at 2.30 Å and 2 La at 2.30 and 2.32 Å. O2 has 1 B at 1.38 Å, 2 La at 2.45 and 2.55 Å and 2 Ca at 2.95 Å. O3 and O5 have 1 B at 1.38 Å and 3 Ca at 2.33 to 2.53 Å. O4 has 1 B at 1.37 Å and 4 Ca (3 at 2.33 to 2.56 and 1 at 2.99 Å). O6 has 1 B at 1.39 Å, 2 Ca at 2.34 and 2.35 Å and 1 La at 2.53 Å. The shortest Ca–B distance is 2.75 Å, Ca–Ca 3.58 Å, La–La 3.63 Å and Ca–La 3.81 Å.", "Formation energy: −3.215 eV per atom, from fcc Ca (space group Fm-3m), double hcp La (space group P6_3/mmc), α-rhombohedral B (space group R-3m) and O₂ molecules.", "Magnetism: no moments survive from a start with parallel spins.", "Band gap (r²SCAN): 4.95 eV, direct, at Γ."]}, "run_times": {"this_calculation": ["r²SCAN single point (18 atoms, 48 k-points, spin-polarised): 32 s on 4 vCPUs (Intel Xeon).", "r²SCAN single point (18 atoms, 192 k-points): 10 s on 16 vCPUs (AMD EPYC).", "r²SCAN relaxation (18 atoms, 48 k-points, 6 steps): 7 s on 16 vCPUs (AMD EPYC).", "r²SCAN single point with band energies (18 atoms, 48 k-points, bands at 94 k-points): 15 s on 16 vCPUs (Intel Xeon).", "r²SCAN single point with band energies (18 atoms, 48 k-points, bands at 5 k-points): 17 s on 4 vCPUs (Intel Xeon).", "Together these used 12 vCPU-minutes."]}}